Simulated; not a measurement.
{"formula": "Fe3Al", "space_group": "P2/m", "property": "relaxed structure and formation energy", "method": {"name": "r²SCAN", "program": "dft", "known_error": "On magnetic metals in our tests, it missed measured formation enthalpies by 0.08 eV per atom and volumes by 2% on average. Its competing phases and elements may have used any of our builds. Put on one zero, their energies agreed within 0.13 meV per atom in nine of ten, but about one magnetic run in fifty ended in another state."}, "notes": ["A learned potential took the relaxation's first steps, and DFT finished it. No distortion of lower symmetry was looked for, except any that an order of spins or orbitals brings, so the crystal may be unstable against one.", "The hull is built from a list of measured and predicted phases of these elements, in the same method. Most of those were relaxed by a learned potential and then loosely by DFT, which in a few left the potential's cell as it was.", "In our tests the cohesive energies of 22 transition metals missed by 0.4 eV per atom on average, and a compound carries its elements' errors in proportion.", "The states at the Fermi level are averaged over about 0.1 eV.", "A label such as Fe1 counts that element's sites, in the structure's order.", "The formation energy is relative to ferromagnetic bcc Fe and fcc Al.", "r²SCAN puts the magnetic metals Cr, Fe and Co too low in energy beside many of their compounds, so one that has been made can seem unstable, most of all where that element is among its competing phases. In our tests, the formation energies of CoSb, Co₂P, Zr₂Co, HfCo₂, FeGe, FeSi and Cr₃Si lay about 0.1 to 0.2 eV per atom above measured ones, but those of Pt's alloys with Cr or Fe (CrPt₃, FePt, FePt₃ and Fe₃Pt) lay about as far below.", "r²SCAN can give a metal moments that are too large, or that the real one lacks, and can choose the wrong order."], "caution": "Some of these results are doubtful; see the notes after them.", "values": {"formation_energy_eV_per_atom": -0.141, "energy_above_hull_meV_per_atom": 47, "cohesive_energy_eV_per_atom": 4.54, "band_gap_eV": 0.0, "states_at_fermi_level_per_eV_per_atom": 0.44, "unenhanced_sommerfeld_coefficient_mJ_per_K2_per_mol_of_atoms": 1.03, "density_g_per_cm3": 6.61, "volume_Å3_per_atom": 12.22, "magnetic_order": "ferromagnetic", "kind_of_order_is_decided_in_this_method": true, "net_moment_μB_per_formula_unit": 7.51, "dimensions_of_bonding": 3, "is_polar": false, "nearest_neighbours_Å": {"Fe–Fe": 2.47, "Fe–Al": 2.53}, "neighbours": {"Fe1": "10 Fe (4 at 2.47, 2 at 2.53 and 4 at 2.90 Å) and 4 Al (2 at 2.53 and 2 at 2.94 Å)", "Fe2": "9 Fe at 2.47 to 2.90 Å and 4 Al (2 at 2.53 and 2 at 2.87 Å)", "Al": "12 Fe (6 at 2.53, 4 at 2.87 and 2 at 2.94 Å) and 2 Al at 2.53 Å"}, "lowest_mixture_of_other_formulas": [{"formula": "Fe2Al", "space_group": "P-3m1", "share_of_atoms": 0.5, "formation_energy_eV_per_atom": -0.227, "structure_is_from": "Alexandria"}, {"formula": "Fe5Al", "space_group": "C2/m", "share_of_atoms": 0.5, "formation_energy_eV_per_atom": -0.138, "structure_is_by_analogy": true}], "energy_above_that_mixture_meV_per_atom": 41}, "measured": ["Measured on Fe3Al (Fm-3m): band gap 0 eV (metallic, no gap).", "Measured on Fe3Al (Fm-3m): density 6.72 g/cm³.", "Measured on Fe3Al (DO3, Fm-3m): density 6.72 g/cm³ (listed for Cr-containing Fe3Al (about 5% Cr, minor Mo, Nb, Zr, B)).", "Measured on Fe3Al (Fm-3m): formation enthalpy -78 kJ/mol (assessed experimental data).", "Measured on Fe3Al (Fm-3m): saturation moment per atom 1.3 μB."], "structure": {"cell": {"a": 2.527, "b": 4.047, "c": 4.861, "beta": 100.58}, "sites": [["Fe", "1a", 0, 0, 0], ["Fe", "2n", 0.2333, 0.5, 0.756], ["Al", "1g", 0.5, 0, 0.5]], "relaxed_in": "r²SCAN", "before_relaxation": {"source": "a calculated one from the Alexandria database", "space_group": "P2/m", "cell": {"a": 2.536, "b": 3.98, "c": 4.87, "beta": 101.56}, "sites": [["Fe", "1a", 0, 0, 0], ["Fe", "2n", 0.2253, 0.5, 0.7549], ["Al", "1g", 0.5, 0, 0.5]]}}, "notes_on_the_results": {"notes": ["The crystal lies 47 meV per atom above another structure of this formula, one from our own calculations in space group R-3m. That structure has a formation energy of −0.188 eV per atom and 12.2 Å³ per atom, and is listed with 8 atoms in its primitive cell. On its own mesh of k-points, that structure's gap is zero in r²SCAN.", "Another structure of this formula, one from the Materials Project in space group Fm-3m, lies 1 meV per atom below the crystal, which counts as a tie, and has nearly the same volume."]}, "run_times": {"relaxation_and_ground_state": ["The learned potential PET-OMat, first guess at the structure, which DFT may not use (4 atoms): 9 s on 4 vCPUs (AMD EPYC).", "r²SCAN single point, 9 runs (4 atoms): from 6 s (896 k-points, light settings) to 45 s (896 k-points, spin-polarised, light settings) on 4 vCPUs (Intel Xeon), summing to 3.1 min.", "r²SCAN single point, 15 runs (8 atoms, spin-polarised): from 3 s to 15 s (both of those: 448 k-points, light settings) on 16 vCPUs, summing to 2.2 min.", "r²SCAN relaxation, 5 runs (spin-polarised): from 7 s (4 atoms, 832 k-points, 8 steps) to 87 s (8 atoms, 420 k-points, 23 steps) on 16 vCPUs, summing to 3.0 min.", "r²SCAN single point with band energies, 2 runs (4 atoms, 4,508 k-points, bands at 559 k-points, spin-polarised): 18 to 36 s each on 16 vCPUs.", "Together these used 1.8 vCPU-hours."]}}